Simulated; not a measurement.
{"formula": "Ti2NiZn", "space_group": "Pmma", "property": "magnetic ground state among collinear orders", "method": {"name": "r²SCAN", "program": "dft", "known_error": "On metals of V to Ni other than oxides and halides in our tests, it told rightly whether a magnet has a net moment or is an antiferromagnet in 82 of 96, made strong magnets' net moments 14% too large on average, and gave moments to 13 of 22 that have no magnetic order. Its competing phases and elements may have used any of our builds. Put on one zero, their energies agreed within 0.13 meV per atom in nine of ten, but about one magnetic run in fifty ended in another state."}, "notes": ["The moments are spins alone, and a site's is that within a sphere whose radius is about 0.4 of its atom's shortest bond.", "Plain r²SCAN's moments in the antiferromagnetic metals that we tested were about right where the measured ones are large, but 1 to 2 μB too high where those are about 2 μB or less. Plain r²SCAN also gives moments, small or large, to many metals that have no magnetic order."], "caution": "Some of these results are doubtful; see the notes after them.", "values": {"magnetic_order": "antiferromagnetic", "kind_of_order_is_decided_in_this_method": true, "net_moment_μB_per_formula_unit": 0.0, "site_moments_μB": {"Ti": [0.6, -0.6], "Ni": [0.48, -0.48]}, "list_of_orders": [{"order": "the ground state's order (spins opposed in none of the Ni–Ti pairs at 2.54 Å, none at 2.69 Å, none of the Ti–Ti pairs at 3.02 Å and all at 3.47 Å)", "energy_meV_per_magnetic_atom": -1.1}, {"order": "parallel spins", "energy_meV_per_magnetic_atom": 0}, {"order": "spins opposed in half of the Ni–Ti pairs at 2.54 Å, none at 2.69 Å, half of the Ti–Ti pairs at 3.02 Å and half at 3.47 Å (0.3 μB on Ni)", "energy_meV_per_magnetic_atom": 10.0}]}, "structure": {"cell": {"a": 6.121, "b": 3.001, "c": 6.286}, "sites": [["Ti", "4i", 0.0162, 0, 0.2326], ["Ni", "2f", 0.25, 0.5, 0.9674], ["Zn", "2f", 0.25, 0.5, 0.5221]], "relaxed_in": "r²SCAN", "starting_structure": "a calculated one from the Alexandria database"}, "ground_state": {"method": "r²SCAN", "program": "dft", "energy_above_hull_meV_per_atom": 41}, "notes_on_the_results": {"notes": ["By their coarse meshes of k-points, the list's energies can be several meV off.", "Spins are parallel out to 3.26 Å, and opposed in all of the Ti–Ti pairs at 3.37 Å and in none at 4.15 Å. The spins form (001) layers 1.5 to 3.4 Å apart, three up and three down.", "This is the lowest state found from 35 collinear starts. The list's distances and energies, per Ti or Ni atom, are from rougher runs with fewer k-points, on the structure relaxed from parallel spins. With the two compared states relaxed and with the full k-points, this state lies 5.8 meV per Ti or Ni atom below parallel spins. The list leaves out further states, from +15.2 up."]}}